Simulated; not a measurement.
{"material": "amorphous SiO₂/largely crystalline HfO₂ with an oxide layer of 75% Y and 25% Sc", "family": "dipole layers between amorphous silica and largely crystalline hafnia", "design": {"dopant": "Y", "codopant": "Sc", "share": 25}, "added_cations_1e14_per_cm2": {"Sc": 1.81, "Y": 5.44}, "method": "Learned potentials made this structure. NEP89 quenched the two films, and PET-MAD relaxed them, and then, with every mass set to 25 u, melted the middle of the stack at 5000 K, held it at 3200 K for 4.5 ps, cooled it to 1400 K in 9 ps and then to 100 K, and relaxed it. r²SCAN at 500 eV (PAW, Γ point, dipole correction) then relaxed it for up to 12 steps, towards 0.12 eV/Å. Atoms tagged 0 stayed where the potentials put them, and those tagged 2 moved as one body. The undoped stacks' and crystalline oxides' values were calculated beforehand in the DFT code, with the same PAW files. A threshold shift is the vacuum step of a blank, which is the same stack with a layer of HfO₂, less this stack's.", "check_against_measurements": "This method missed its check: for six elements, differences between mean shifts were 0.32 V off, where 0.25 was allowed and predicting no change gives 0.44. That supports a large change's direction, and not its size. The other quantities are unchecked. Measured with Sc alone, in other stacks: −0.05 V for a whole film of its oxide, with fixed charge taken out (Adachi et al., ECS Transactions 11(4), 157, 2007). Measured with Y alone, in other stacks: −0.14 V for 0.1 nm of its oxide, and −0.22 V for 0.7 nm (Zheng et al., IEEE Transactions on Electron Devices, 2022).", "limits": "There is no silicon channel, gate metal or fixed charge, and the layer was put at the interface by hand. The potentials have no explicit long-range electrostatics. PET-MAD's energies favour large dipoles more than r²SCAN's do, so it probably exaggerates differences between layers. The slab's free faces can set its gap. The melt's height is fixed by an assumed volume for each oxide, which the added thickness mostly repeats.", "note": "This is one small glass. Its step scatters from glass to glass by 0.6 to 1.2 V, depending on the layer, so only the mean of many is a prediction. A state's shares are as the DFT code divides it among the atoms, and another division would give other shares.", "zero_of_the_shifts": "The blank only adds HfO₂ to HfO₂, which should shift nothing, yet its vacuum step lies 0.26 ± 0.05 V from that of the stack with no layer, for an unknown cause. So the zero of these shifts is unsure by about that much, and those from the blank were mostly more negative than the measured ones.", "threshold_shift_of_all_cells_V": {"mean": -0.371, "standard_error": 0.071, "cells": 128, "mean_from_the_stack_with_no_layer": -0.106}, "r2SCAN": {"vacuum_step_hafnia_less_silica_eV": -1.507, "slab_gap_eV": 4.187, "highest_filled_state_shares": {"O": 0.96, "Si": 0.02, "Hf": 0.01, "Y": 0.01, "Sc": 0.0}, "lowest_empty_state_shares": {"O": 0.42, "Si": 0.0, "Hf": 0.47, "Y": 0.02, "Sc": 0.08}, "threshold_shift_V": -0.111, "largest_force_left_eV_per_angstrom": 0.368, "dopants": {"Sc": {"effective_coordination_number": 4.6, "oxygen_bond_angstrom": 2.048, "share_of_its_oxygens_on_Si": 0.33, "share_of_its_oxygens_on_Hf": 0.44}, "Y": {"effective_coordination_number": 5.64, "oxygen_bond_angstrom": 2.3, "share_of_its_oxygens_on_Si": 0.32, "share_of_its_oxygens_on_Hf": 0.56}}, "Si_O_Si_bridges": 44, "oxygens_on_one_Si": 8, "O_O_bonds": 0}, "structure_from_the_learned_potentials": {"cell_angstrom": [10.5, 10.5, 29.0], "elements": "O O O O O O Si Si O Si Si O Si Si O O O Si O O O O O Si O Si O O O O O O Si O O Si Si Si O Si O O O O Si O O O Si O O Si Si Si O Si O O O Si O Si O O O Si O O O Si O O O Hf O Hf O O Hf O O O O O Hf Hf O O O O O O Hf O Hf O O O O Hf O O O O O O Hf Hf Hf Hf O O Hf O O O Hf Hf O O O Hf O O O Hf Hf Hf O Hf O O O Hf Hf O O Hf O O O O O Hf O O Y O O O O Y Sc Y O O O O O O Y Y Y Sc", "tags": "01001011010111000000111110000110010111011001010100001110001000111111111121122112221212221211211211112221111212112222212221212222212112111211211111111111111111111111", "positions_angstrom": [[6.141, 8.973, 7.465], [0.004, 3.586, 12.165], [9.391, 1.949, 9.225], [10.166, 5.298, 6.419], [0.477, 7.709, 10.052], [6.963, 2.756, 8.577], [8.338, 3.215, 9.4], [3.646, 8.791, 14.921], [1.742, 6.793, 5.647], [3.791, 8.614, 10.571], [8.683, 5.002, 7.025], [0.706, 0.386, 12.675], [8.955, 3.386, 12.491], [2.123, 10.098, 12.614], [5.403, 3.307, 6.62], [3.148, 7.397, 7.824], [1.824, 9.548, 8.148], [3.17, 6.574, 6.419], [3.683, 3.306, 8.597], [4.172, 9.455, 9.214], [4.866, 8.856, 11.689], [8.316, 4.284, 13.678], [8.818, 6.701, 11.704], [3.671, 3.356, 10.249], [3.905, 7.023, 10.25], [0.199, 6.823, 6.169], [8.494, 9.266, 6.741], [4.538, 7.1, 5.691], [6.724, 8.22, 5.17], [4.29, 1.966, 10.824], [4.889, 2.823, 13.288], [7.877, 6.436, 6.804], [0.592, 8.653, 8.735], [2.199, 3.666, 10.84], [10.077, 9.801, 9.218], [9.046, 0.405, 9.676], [10.419, 7.18, 11.505], [5.858, 9.458, 12.75], [7.638, 0.006, 8.979], [7.252, 6.934, 12.161], [5.144, 9.138, 14.236], [3.407, 5.007, 6.671], [8.854, 4.558, 8.598], [0.883, 5.9, 11.633], [5.357, 8.448, 6.108], [6.517, 6.267, 13.488], [4.016, 9.436, 6.45], [5.905, 0.55, 12.552], [8.147, 7.855, 5.959], [7.968, 3.675, 6.34], [6.979, 1.038, 6.632], [7.304, 10.127, 7.453], [4.6, 1.573, 12.375], [5.104, 5.906, 10.065], [8.918, 0.236, 11.275], [4.506, 4.257, 7.586], [0.11, 7.644, 7.571], [5.345, 5.358, 8.5], [7.172, 8.555, 12.563], [3.329, 9.028, 7.898], [9.567, 7.525, 5.191], [6.842, 2.643, 6.968], [8.151, 3.434, 11.024], [8.994, 10.102, 13.979], [2.43, 9.228, 11.266], [9.556, 0.453, 12.732], [4.629, 4.555, 10.804], [8.572, 8.018, 18.09], [6.419, 6.504, 10.802], [1.377, 4.428, 12.038], [2.338, 9.22, 14.027], [2.156, 4.534, 13.423], [0.025, 3.565, 23.828], [5.36, 1.023, 16.384], [7.015, 5.163, 16.273], [0.023, 10.255, 22.303], [5.274, 9.137, 22.016], [0.043, 2.533, 19.866], [5.258, 6.532, 19.653], [5.273, 6.415, 21.817], [5.274, 3.885, 22.007], [7.021, 3.566, 23.826], [8.617, 0.174, 18.128], [8.773, 9.14, 22.01], [5.324, 1.564, 19.776], [7.023, 5.004, 22.297], [0.026, 6.371, 23.768], [0.021, 1.122, 23.78], [7.133, 5.287, 19.97], [1.772, 9.135, 22.011], [7.038, 2.651, 19.868], [3.589, 5.305, 20.29], [1.772, 7.663, 23.4], [3.57, 10.433, 20.168], [3.754, 3.695, 17.644], [8.774, 3.89, 22.014], [0.038, 5.148, 20.111], [0.142, 10.184, 16.097], [8.971, 5.31, 18.048], [7.039, 9.252, 18.542], [5.281, 1.164, 21.819], [8.773, 6.418, 21.814], [3.52, 8.811, 23.83], [0.007, 0.01, 20.103], [5.403, 8.006, 17.977], [0.514, 6.867, 15.449], [7.133, 4.148, 18.202], [1.773, 2.416, 23.405], [8.838, 6.642, 19.619], [5.273, 7.664, 23.403], [3.643, 9.792, 16.255], [2.022, 4.9, 18.119], [0.026, 5.002, 22.297], [3.524, 6.369, 23.772], [1.778, 6.412, 21.814], [0.022, 8.813, 23.827], [3.523, 10.25, 22.302], [1.703, 1.303, 19.674], [7.023, 6.372, 23.771], [7.024, 8.814, 23.829], [8.774, 1.17, 21.819], [3.73, 9.292, 18.454], [1.775, 3.883, 22.01], [3.497, 2.443, 19.464], [3.525, 3.563, 23.827], [3.524, 5.001, 22.297], [8.772, 7.668, 23.399], [5.275, 2.418, 23.401], [3.526, 1.121, 23.772], [8.762, 1.504, 19.683], [1.769, 1.163, 21.822], [6.973, 7.768, 19.983], [4.093, 4.476, 15.89], [7.024, 10.256, 22.304], [0.071, 3.854, 18.158], [0.293, 7.55, 19.417], [5.288, 0.137, 18.297], [8.774, 2.417, 23.406], [1.94, 10.221, 18.198], [3.312, 7.63, 19.402], [7.028, 1.123, 23.779], [0.295, 4.168, 16.183], [5.623, 2.58, 17.786], [1.816, 6.199, 19.73], [6.736, 2.027, 15.435], [8.466, 7.561, 15.178], [9.181, 5.491, 15.535], [6.79, 9.878, 16.371], [3.738, 7.265, 15.328], [5.203, 5.032, 18.324], [3.551, 1.913, 16.396], [6.42, 7.451, 15.562], [1.863, 0.78, 16.437], [8.514, 0.744, 15.813], [7.02, 0.067, 20.17], [0.144, 8.232, 12.694], [3.284, 0.715, 12.855], [8.749, 2.77, 17.907], [8.985, 1.907, 13.213], [1.307, 2.149, 17.772], [6.052, 4.123, 14.448], [2.168, 5.463, 15.29], [10.37, 9.287, 18.199], [10.199, 8.466, 14.611]]}, "structure_after_r2SCAN": {"cell_angstrom": [10.5, 10.5, 29.0], "elements": "O O O O O O Si Si O Si Si O Si Si O O O Si O O O O O Si O Si O O O O O O Si O O Si Si Si O Si O O O O Si O O O Si O O Si Si Si O Si O O O Si O Si O O O Si O O O Si O O O Hf O Hf O O Hf O O O O O Hf Hf O O O O O O Hf O Hf O O O O Hf O O O O O O Hf Hf Hf Hf O O Hf O O O Hf Hf O O O Hf O O O Hf Hf Hf O Hf O O O Hf Hf O O Hf O O O O O Hf O O Y O O O O Y Sc Y O O O O O O Y Y Y Sc", "tags": "01001011010111000000111110000110010111011001010100001110001000111111111121122112221212221211211211112221111212112222212221212222212112111211211111111111111111111111", "positions_angstrom": [[6.141, 8.973, 7.465], [0.208, 3.374, 11.964], [9.391, 1.949, 9.225], [10.166, 5.298, 6.419], [0.633, 7.754, 10.054], [6.963, 2.756, 8.577], [8.349, 3.206, 9.396], [4.095, 8.645, 14.626], [1.742, 6.793, 5.647], [3.945, 8.523, 10.524], [8.683, 5.002, 7.025], [0.974, 0.229, 12.515], [9.194, 3.241, 12.416], [2.455, 10.09, 12.484], [5.403, 3.307, 6.62], [3.148, 7.397, 7.824], [1.824, 9.548, 8.148], [3.17, 6.574, 6.419], [3.683, 3.306, 8.597], [4.172, 9.455, 9.214], [5.077, 8.75, 11.594], [8.656, 4.188, 13.589], [9.068, 6.532, 11.503], [3.898, 3.247, 10.22], [4.03, 6.943, 10.234], [0.199, 6.823, 6.169], [8.494, 9.266, 6.741], [4.538, 7.1, 5.691], [6.724, 8.22, 5.17], [4.697, 1.886, 10.586], [5.284, 2.709, 13.069], [7.877, 6.436, 6.804], [0.592, 8.653, 8.735], [2.497, 3.318, 10.987], [10.077, 9.801, 9.218], [9.057, 0.409, 9.653], [10.686, 6.897, 11.345], [6.206, 9.379, 12.488], [7.638, 0.006, 8.979], [7.527, 6.805, 11.963], [5.573, 9.181, 14.029], [3.407, 5.007, 6.671], [8.854, 4.558, 8.598], [1.034, 5.561, 11.052], [5.357, 8.448, 6.108], [6.82, 6.154, 13.291], [4.016, 9.436, 6.45], [6.266, 0.452, 12.225], [8.147, 7.855, 5.959], [7.968, 3.675, 6.34], [6.979, 1.038, 6.632], [7.304, 10.127, 7.453], [4.979, 1.49, 12.133], [5.223, 5.844, 10.055], [9.039, 0.241, 11.252], [4.506, 4.257, 7.586], [0.11, 7.644, 7.571], [5.345, 5.358, 8.5], [7.485, 8.441, 12.29], [3.329, 9.028, 7.898], [9.567, 7.525, 5.191], [6.842, 2.643, 6.968], [8.236, 3.353, 11.042], [9.377, 9.887, 13.817], [2.604, 9.096, 11.231], [9.833, 0.353, 12.633], [4.779, 4.492, 10.802], [9.126, 7.626, 17.696], [6.61, 6.419, 10.653], [1.543, 4.28, 11.885], [2.751, 9.242, 13.897], [2.116, 4.74, 13.304], [0.635, 3.199, 23.436], [5.936, 0.688, 16.001], [7.496, 4.956, 16.047], [0.633, 9.89, 21.911], [5.884, 8.771, 21.624], [0.63, 2.164, 19.432], [5.809, 6.161, 19.258], [5.883, 6.049, 21.424], [5.884, 3.52, 21.614], [7.631, 3.2, 23.434], [9.247, -0.239, 17.773], [9.383, 8.775, 21.618], [5.92, 1.228, 19.397], [7.633, 4.638, 21.904], [0.636, 6.006, 23.376], [0.631, 0.756, 23.388], [7.673, 4.928, 19.619], [2.382, 8.77, 21.619], [7.664, 2.277, 19.453], [4.152, 4.978, 19.91], [2.382, 7.297, 23.008], [4.164, 10.079, 19.8], [4.199, 3.278, 17.253], [9.384, 3.525, 21.622], [0.654, 4.765, 19.714], [0.677, 10.1, 15.77], [9.489, 4.922, 17.749], [7.637, 8.911, 18.182], [5.891, 0.799, 21.427], [9.383, 6.052, 21.422], [4.13, 8.446, 23.438], [0.609, -0.351, 19.721], [5.986, 7.673, 17.586], [1.032, 7.078, 15.857], [7.639, 3.789, 17.866], [2.383, 2.051, 23.013], [9.385, 6.308, 19.263], [5.883, 7.299, 23.011], [4.146, 9.493, 16.029], [2.575, 4.664, 17.717], [0.635, 4.636, 21.905], [4.134, 6.003, 23.38], [2.388, 6.047, 21.422], [0.632, 8.447, 23.435], [4.133, 9.884, 21.91], [2.29, 0.963, 19.309], [7.632, 6.006, 23.379], [7.634, 8.448, 23.437], [9.384, 0.804, 21.427], [4.301, 8.983, 18.102], [2.385, 3.518, 21.618], [4.093, 2.097, 19.158], [4.134, 3.197, 23.435], [4.134, 4.636, 21.905], [9.382, 7.302, 23.006], [5.885, 2.052, 23.009], [4.136, 0.755, 23.379], [9.389, 1.096, 19.295], [2.379, 0.797, 21.43], [7.547, 7.417, 19.61], [4.463, 4.279, 15.593], [7.634, 9.89, 21.912], [0.643, 3.566, 17.816], [0.81, 7.213, 19.147], [5.879, -0.201, 17.941], [9.384, 2.052, 23.013], [2.497, 9.955, 17.846], [3.871, 7.283, 18.963], [7.638, 0.757, 23.387], [0.79, 4.039, 15.871], [6.132, 2.237, 17.43], [2.388, 5.896, 19.354], [7.237, 1.81, 15.134], [8.948, 7.303, 14.817], [9.604, 5.327, 15.394], [7.381, 9.594, 16.046], [4.218, 7.097, 14.876], [5.726, 4.626, 17.998], [4.155, 1.601, 15.894], [6.907, 7.363, 15.279], [2.45, 0.506, 16.079], [9.1, 0.682, 15.648], [7.635, -0.29, 19.797], [0.624, 7.612, 12.718], [3.611, 0.7, 12.603], [9.356, 2.371, 17.445], [9.326, 1.787, 13.218], [2.107, 2.014, 17.399], [6.412, 4.006, 14.266], [2.566, 5.452, 15.229], [11.002, 8.795, 17.693], [10.639, 8.309, 14.458]]}, "run_times": ["melt and quench of 2 cells with the learned potential PET-MAD, 64 runs (164 atoms): 2,374 to 6,176 s each on 4 vCPUs (AMD EPYC, Intel Xeon).", "r²SCAN relaxation, 128 runs (164 atoms): 116 to 1,543 s each on 16 vCPUs (AMD EPYC, Intel Xeon).", "HSE06 single point, 4 runs (164 atoms): 417 to 856 s each on 16 vCPUs (AMD EPYC, Intel Xeon)."]}